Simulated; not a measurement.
{"formula": "OsAs2", "space_group": "Pnnm", "property": "the gap's shift by zero-point motion and by warming, and its slope", "method": {"name": "the gap with temperature, starting from the crystal as relaxed in r²SCAN", "program": "VASP 6.6.1; our DFT code; the learned potential PET-OMAD; the learned potential PET-MAD", "settings": {"functional": "r2SCAN"}, "run_in": "r²SCAN", "by_quantity": ["band gap: r²SCAN's gap plus its shift to 300 K, by r²SCAN's harmonic phonons, and in part a learned potential's expansion of a structure that it relaxed and DFT didn't", "slope of the gap with temperature, zero-point shift of the gap: r²SCAN's harmonic phonons, and in part a learned potential's expansion of a structure that it relaxed and DFT didn't"], "in_general": "Second-order perturbation theory (Allen, Heine and Cardona, non-adiabatic) shifts the ground state's band edges by PBEsol's or r²SCAN's harmonic phonons, corrected for long polar waves. Thermal expansion comes from a learned potential, which relaxes the crystal itself, and its effect from the ground state's method. Anharmonicity, spin–orbit coupling and excitons are omitted. PBE's zero-point shifts mostly lie within 25% of measured ones (Miglio and others, 2020), and slopes are usually too gentle. A run that names no functional takes r²SCAN where the tool allows that for the crystal, and otherwise PBEsol. In our tests on 15 crystals, r²SCAN's zero-point shifts were 40% over measured ones at the median. PBEsol's shifts are ABINIT's or Quantum ESPRESSO 7.5's, with our own pseudopotentials. r²SCAN's are VASP's, from displaced supercells. Our scripts join the sums and work out α, the expansion, supercells' force constants and, outside ABINIT, the longest waves."}, "structure": {"cell": {"a": 5.42, "b": 6.208, "c": 3.041}, "sites": [["Os", "2a", 0, 0, 0], ["As", "4g", 0.171, 0.3664, 0]], "relaxed_in": "r²SCAN", "starting_structure": "a measured one from the Crystallography Open Database"}, "values": {"zero-point_shift_of_the_gap_with_r²SCAN's_phonons_in_meV": -68, "shift_of_the_gap_at_300_K_from_the_static_crystal's_with_r²SCAN's_phonons_in_meV": -134, "change_of_the_gap_with_temperature_near_300_K_with_r²SCAN's_phonons_in_meV/K": -0.346, "change_of_the_gap_with_temperature_near_300_K_at_a_fixed_lattice_with_r²SCAN's_phonons_in_meV/K": -0.319, "zero-point_shift_of_the_gap_at_a_fixed_lattice_with_r²SCAN's_phonons_in_meV": -64, "shift_of_the_gap_at_300_K_at_a_fixed_lattice_with_r²SCAN's_phonons_in_meV": -125, "band_gap_at_300_K_with_r²SCAN's_phonons_in_eV": 0.67, "Fröhlich_coupling_α_of_the_more_strongly_coupled_carrier_with_r²SCAN's_phonons": 0.5}, "notes_on_the_results": {"notes": ["The gap with temperature, by the non-adiabatic theory of Allen, Heine and Cardona in VASP, with r²SCAN's electrons and harmonic phonons in the ground state's own cell. Between the ground state's band edges this calculation has a gap of 0.80 eV.", "At a fixed lattice, zero-point motion moves the valence edge (at a point near k = (0, 0.37, 0.19)) by +34 meV and the conduction edge (at a point near k = (0, 0, 0.21)) by −30, and so the gap by −64. At 300 K these are +64, −61 and −125 meV.", "For comparison, the long-range field of polar phonons alone would bind a hole by 15 meV (α = 0.49, with ⟨√m⟩² = 1 electron masses), and an electron by 14 meV (α = 0.44, with ⟨√m⟩² = 0.93 electron masses). That is Fröhlich's αħω, with ε∞ = 17.9, ε₀ = 29.8 and a mean polar phonon of 32 meV. The Born charges and ε∞ are by perturbation theory in our DFT code, with r²SCAN.", "The phonons' mean energy is 25 meV. The atoms' root mean square displacements along one axis at 0 and 300 K are, in pm: As 3.4 and 5.6; Os 2.5 and 4.8.", "The thermal expansion is by the quasi-harmonic approximation to first order, in the learned potential PET-OMAD, on a structure that the potential relaxed and DFT didn't. Put on the ground state's own cell, it changes the volume by +0.37% at 0 K and +0.84% at 300 K, by which temperature it has changed a by +0.30%, b by +0.18% and c by +0.37%. In r²SCAN that moves the gap by −4 and −9 meV, with a slope of −0.026 meV/K near 300 K. A second learned potential, PET-MAD, gives its own expansion, likewise of a structure that it relaxed, by which the gap in r²SCAN moves by −3 and −6 meV, with a slope of −0.017 meV/K. Such potentials' expansions are typically 10 to 20% off measurement, and they often err on which axis expands more.", "In all, the gap lies −68 meV from the static crystal's at 0 K, and −134 meV at 300 K. Near 300 K it changes by −0.346 meV/K: −0.319 by vibrations and −0.026 by expansion. With r²SCAN's static gap of 0.80 eV, that leaves 0.67 eV at 300 K.", "The phonons were calculated in one supercell, of 72 atoms and with one wave vector for its electrons, and interpolated to a mesh of 18×16×30, with a correction for longer polar waves. Halving that mesh moves the shifts at 0 and 300 K by 2 and 1 meV, and the slope by 0.01 meV/K. Spin–orbit coupling is left out, which with Os can change an edge and its shift."], "on_the_method": {"caveats": ["A second learned potential, PET-MAD, gives its own expansion, likewise of a structure that it relaxed, by which the gap in r²SCAN moves by −3 and −6 meV, with a slope of −0.017 meV/K. Such potentials' expansions are typically 10 to 20% off measurement, and they often err on which axis expands more."]}}, "run_times": {"this_calculation": ["Our DFT code, r²SCAN single point, 8 runs (6 atoms): from 5 s (224 k-points) to 6 s (360 k-points) on 4 vCPUs (AMD EPYC), summing to 44 s.", "Our DFT code, r²SCAN DFPT permittivity and Born charges with their ground state (6 atoms, 224 k-points, further k-points of its own for the field's response): 44 s on 16 vCPUs (Intel Xeon).", "The learned potential PET-OMAD, relaxation, and quasi-harmonic phonons in supercells (6-atom unit cell): 93 s on 4 vCPUs (AMD EPYC).", "Our DFT code, r²SCAN single point with band energies, 15 runs (6 atoms, 224 k-points): from 4 s to 9 s (both of those: bands at 10 k-points) on 4 vCPUs (AMD EPYC), summing to 77 s.", "The learned potential PET-MAD, relaxation, and quasi-harmonic phonons in supercells (6-atom unit cell): 1.7 min on 4 vCPUs (AMD EPYC)."]}}